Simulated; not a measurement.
{"formula": "NiFe2O4", "space_group": "Imma", "property": "the electronic and static permittivities, Born charges and optical vibrations at Γ", "method": {"name": "the dielectric response, starting from the crystal as relaxed in B3LYP", "program": "our DFT code", "run_in": "B3LYP", "as_run": ["Our DFT code calculated the response to a field and the vibrations at Γ by perturbation theory in B3LYP, for the relaxed crystal, in its magnetic order. The force constants come from a coarser k-mesh than usual, on which soft polar vibrations come out too soft."], "by_quantity": ["birefringence: B3LYP, of the electrons alone, at long wavelengths; in size", "refractive index: B3LYP, of the electrons alone, at long wavelengths"], "in_general": "Perturbation theory gives the electronic permittivity and, except in most magnets, the Born charges. Where it can't take the ground state's functional, another stands in. Harmonic vibrations give the ions' part. Against measurements, r²SCAN's electronic permittivity was typically 5% off (HSE06's 2%), at worst 31% high or 66% low, and the top frequency 3%. Across 120 crystals, r²SCAN's static permittivity was typically 4% off below 20, and 21% above. Our DFT code gives the electrons' response and force constants. A repeat uses VASP. Our own scripts take slopes where runs give only forces or Berry phases, impose symmetry and sum rules, find the modes, and apply Gonze and Lee's formulas.", "caveats": ["The real crystal is a cubic inverse spinel, with Ni and Fe mixed on the octahedral sites. This is an ordered model of it, in Imma, whose a and b axes lie at 45° to the cube's."]}, "notes": ["Our DFT code calculated the response to a field and the vibrations at Γ by perturbation theory in B3LYP, for the relaxed crystal, in its magnetic order. The force constants come from a coarser k-mesh than usual, on which soft polar vibrations come out too soft."], "values": {"electronic_permittivity": 5.9, "static_permittivity": 16.5, "refractive_index": 2.43, "birefringence": 0.072, "lowest_optical_vibration_at_Γ_in_cm⁻¹": 135, "highest_vibration_at_Γ_without_the_longitudinal_shift_in_cm⁻¹": 687, "highest_vibration_at_Γ_with_the_longitudinal_shift_in_cm⁻¹": 687}, "structure": {"cell": {"a": 5.956, "b": 5.944, "c": 8.373}, "sites": [["Ni", "4a", 0, 0, 0], ["Fe", "4c", 0.25, 0.25, 0.25], ["Fe", "4e", 0, 0.25, 0.621], ["O", "8h", 0, 0.0142, 0.2489], ["O", "8i", 0.2422, 0.25, 0.0097]], "relaxed_in": "B3LYP", "starting_structure": "a calculated one from the Materials Project"}, "notes_on_the_results": {"notes": ["Electronic permittivity ε∞, with the ions held: 6.04 along a, 5.69 along b and 5.99 along c, with a mean of 5.90. Well below the gap and above the vibrations, the mean gives a refractive index of 2.430, and the birefringence is 0.072.", "Born charges in e, as means over directions: Ni +1.96 (principal values +1.61, +2.14 and +2.14), Fe1 +3.98 (principal values +3.47, +4.09 and +4.38), Fe2 +3.34, O1 −2.40 (principal values −3.26, −2.20 and −1.74), O2 −2.24 (principal values −3.24, −1.92 and −1.56).", "Static permittivity, with the ions free and the cell held: 20.7 along a, 13.7 along b and 15.1 along c, with a mean of 16.5. Of the 10.6 that the ions add to the mean, 2.43 comes from the vibration at 304 cm⁻¹ (kinetic energy 69% O and 23% Ni), 1.80 from that at 347 cm⁻¹ (72% O and 19% Ni) and 1.44 from that at 349 cm⁻¹ (73% O, 17% Ni and 11% Fe). The lowest vibration that adds 0.1 or more is at 139 cm⁻¹ (70% Fe and 26% Ni), and adds 0.82. The polar vibrations' mean frequency, weighted by what each adds and taken over inverse squares, is 262 cm⁻¹.", "Optical vibrations at Γ, without the longitudinal shift, run from 135 to 687 cm⁻¹, and number 39. The lowest one's kinetic energy is 83% Fe and 14% Ni, and the highest one's 100% O. With the field that a long polar wave brings, the polar vibrations reach 680 cm⁻¹ at most, so the highest frequency is still the 687 of one that isn't polar."]}, "run_times": {"this_calculation": ["Our DFT code, B3LYP DFPT Γ-point phonons with their ground state (14 atoms, 3×3×3 k-mesh, spin-polarised): 13 min on 16 vCPUs (AMD EPYC).", "Our DFT code, B3LYP single point (14 atoms, 4×4×4 k-mesh, spin-polarised): 3.4 min on 16 vCPUs (AMD EPYC).", "Our DFT code, B3LYP DFPT permittivity and Born charges with their ground state (14 atoms, 4×4×4 k-mesh, spin-polarised): 11 min on 32 vCPUs (Intel Xeon).", "Together these used 10 vCPU-hours."]}}